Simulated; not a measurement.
{"formula": "EuTa6O16", "space_group": "Amm2", "property": "electric field gradients and quadrupole couplings", "method": {"name": "r²SCAN", "program": "dft", "known_error": "In our tests on 74 crystals, none a known magnet or with a U, 83 quadrupole couplings lay typically 10% from the measured ones, but small ones can be far off, and in four salts with nearly degenerate d orbitals Fe's Mössbauer splittings were mostly 1.6 to 3 times too large."}, "notes": ["The gradients are for atoms at rest. Vzz is the tensor's principal value of largest size. A coupling is the size of eQVzz/h, for the isotope's tabulated quadrupole moment Q (Stone, IAEA, INDC(NDS)-0833, 2021). A site's number counts its element's sites in the structure's order.", "Spin–orbit coupling is left out, which can move the gradients at and beside Eu and Ta. In our tests it moved some heavy elements' by next to nothing, and Bi's in Bi₂Se₃ by over half.", "We haven't compared a gradient at Eu with measurement, so the known error doesn't cover it.", "The gradients are those of the magnetic state, whose order, uneven filling of the orbitals or slight distortion can give a site a gradient or an asymmetry that the structure's symmetry forbids. Where it makes a site's atoms differ, the largest is given. An NQR line leaves out the hyperfine field of that order, which would split it.", "The remaining notes are on the crystal's structure and ground state.", "r²SCAN can make the volume of a compound of divalent Eu 5% too small.", "r²SCAN can choose the wrong magnetic order in a metal."], "caution": "Some of these results are doubtful; see the notes after them.", "structure": {"cell": {"a": 3.868, "b": 10.317, "c": 14.783}, "sites": [["Eu", "2a", 0, 0, 0.0001], ["Ta", "2b", 0.5, 0, 0.1888], ["Ta", "2b", 0.5, 0, 0.4045], ["Ta", "4e", 0.5, 0.1839, 0.8392], ["Ta", "4e", 0.5, 0.1849, 0.5861], ["O", "2a", 0, 0, 0.1764], ["O", "2a", 0, 0, 0.3991], ["O", "2b", 0.5, 0, 0.5436], ["O", "2b", 0.5, 0, 0.8888], ["O", "4d", 0, 0.1708, 0.8611], ["O", "4d", 0, 0.1906, 0.5856], ["O", "4e", 0.5, 0.1244, 0.2894], ["O", "4e", 0.5, 0.1258, 0.084], ["O", "4e", 0.5, 0.1475, 0.7149], ["O", "4e", 0.5, 0.1921, 0.4463]], "relaxed_in": "r²SCAN", "starting_structure": "a guess, made by putting other elements into another crystal's structure, and relaxing or resizing it with learned potentials"}, "values": {"sites": {"Eu": {"Vzz_1e21_V_per_m2": 16.0, "asymmetry": 0.27, "isotope": "151Eu", "quadrupole_coupling_size_MHz": 349, "highest_NQR_line_MHz": 103}, "Ta1": {"Vzz_1e21_V_per_m2": 26.2, "asymmetry": 0.48, "isotope": "181Ta", "quadrupole_coupling_size_MHz": 2010, "highest_NQR_line_MHz": 420}, "Ta2": {"Vzz_1e21_V_per_m2": -38.0, "asymmetry": 0.33, "isotope": "181Ta", "quadrupole_coupling_size_MHz": 2914, "highest_NQR_line_MHz": 617}, "Ta3": {"Vzz_1e21_V_per_m2": 25.3, "asymmetry": 0.15, "isotope": "181Ta", "quadrupole_coupling_size_MHz": 1942, "highest_NQR_line_MHz": 415}, "Ta4": {"Vzz_1e21_V_per_m2": -29.3, "asymmetry": 0.12, "isotope": "181Ta", "quadrupole_coupling_size_MHz": 2249, "highest_NQR_line_MHz": 481}, "O1": {"Vzz_1e21_V_per_m2": 1.37, "asymmetry": 0.15, "Vzz_axis": "along a (towards a neighbouring Ta)", "isotope": "17O", "quadrupole_coupling_size_MHz": 0.847, "highest_NQR_line_MHz": 0.253}, "O2": {"Vzz_1e21_V_per_m2": -0.73, "asymmetry": 0.99, "isotope": "17O", "quadrupole_coupling_size_MHz": 0.45, "highest_NQR_line_MHz": 0.119}, "O3": {"Vzz_1e21_V_per_m2": -3.79, "asymmetry": 0.19, "Vzz_axis": "along a", "isotope": "17O", "quadrupole_coupling_size_MHz": 2.35, "highest_NQR_line_MHz": 0.699}, "O4": {"Vzz_1e21_V_per_m2": -5.76, "asymmetry": 0.42, "Vzz_axis": "along a", "isotope": "17O", "quadrupole_coupling_size_MHz": 3.56, "highest_NQR_line_MHz": 1.04}, "O5": {"Vzz_1e21_V_per_m2": 3.07, "asymmetry": 0.9, "Vzz_axis": "along a (towards a neighbouring Ta)", "isotope": "17O", "quadrupole_coupling_size_MHz": 1.9, "highest_NQR_line_MHz": 0.511}, "O6": {"Vzz_1e21_V_per_m2": 0.42, "asymmetry": 0.79, "Vzz_axis": "along a (towards a neighbouring Ta)", "isotope": "17O", "quadrupole_coupling_size_MHz": 0.261, "highest_NQR_line_MHz": 0.072}, "O7": {"Vzz_1e21_V_per_m2": -3.17, "asymmetry": 0.74, "Vzz_axis": "along a", "isotope": "17O", "quadrupole_coupling_size_MHz": 1.96, "highest_NQR_line_MHz": 0.541}, "O8": {"Vzz_1e21_V_per_m2": -3.3, "asymmetry": 0.52, "Vzz_axis": "along a", "isotope": "17O", "quadrupole_coupling_size_MHz": 2.04, "highest_NQR_line_MHz": 0.584}, "O9": {"Vzz_1e21_V_per_m2": 2.71, "asymmetry": 0.53, "Vzz_axis": "at 16° to its shortest bond (to Ta)", "isotope": "17O", "quadrupole_coupling_size_MHz": 1.68, "highest_NQR_line_MHz": 0.48}, "O10": {"Vzz_1e21_V_per_m2": -4.71, "asymmetry": 0.09, "Vzz_axis": "along a", "isotope": "17O", "quadrupole_coupling_size_MHz": 2.91, "highest_NQR_line_MHz": 0.873}}}, "ground_state": {"method": "r²SCAN", "program": "dft", "energy_above_hull_meV_per_atom": 14, "magnetic_order": "ferromagnetic", "kind_of_order_is_decided_in_this_method": false}, "notes_on_the_results": {"notes": ["By Löwdin's projections, O10's p orbital along the axis of Vzz holds 1.73 electrons, and the two across it 1.63 each on average; O3's p orbital along the axis of Vzz holds 1.72 electrons, and the two across it 1.63 each on average; O4's p orbital along the axis of Vzz holds 1.73 electrons, and the two across it 1.62 each on average. These counts move charge from anions to cations, so they compare only between sites with like neighbours, and to about 0.03 electron. In our tests an imbalance of under 0.2 electron followed the gradient poorly.", "At Eu, Ta1, Ta2, Ta3 and Ta4, a coarser mesh of k-points may change the gradient by up to a quarter, or by 0.04 × 10²¹ V/m² where it is small.", "Where the asymmetry is near 1, Vzz's sign and axis say little.", "The remaining notes are on the crystal's structure and ground state.", "The magnetic order is undecided, since the lowest states are too close to rank with confidence.", "r²SCAN puts europium's filled 4f states too high, which often closes a gap, and then makes its magnetic order unreliable. In that functional the crystal's electrons nearly fill whole bands, so the real one may well be a semiconductor.", "Spin–orbit coupling takes the ground state's density of states at the Fermi level from 0.19 to 0.45 per eV per atom."]}, "run_times": {"this_property": ["r²SCAN single point with electric field gradients, 2 runs (23 atoms, spin-polarised): 7.1 min (336 k-points) and 7.7 min (720 k-points) on 16 vCPUs (Intel Xeon).", "r²SCAN single point (23 atoms, 336 k-points, spin-polarised): 6.5 min on 16 vCPUs (Intel Xeon).", "Together these used 5.7 vCPU-hours."]}}